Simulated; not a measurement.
{"formula": "Li4TeO5", "space_group": "P-1", "property": "band gap", "method": {"name": "HSE06, without phonons or spin–orbit coupling, but for the values that name the coupling", "program": "dft"}, "notes": ["HSE06's band edges were sought on its k-mesh, at points where the ground state's bands lie at or near their edges, and where its own levels pointed to a narrower gap. So a place that symmetry doesn't fix is usually taken from those bands, and is only rough.", "The change that spin–orbit coupling makes to the gap is from HSE06 made self-consistent with it.", "Coordinates of k are in the reciprocal axes of the conventional cell."], "values": {"band_gap_eV": 4.9, "gap_type": "indirect", "valence_top_at": "near k = (0.3, 0.21, −0.08)", "conduction_bottom_at": "Γ", "least_direct_gap_eV": 5.08, "least_direct_gap_at": "Γ", "band_gap_with_spin_orbit_eV": 4.9, "least_direct_gap_with_spin_orbit_eV": 5.08}, "structure": {"cell": {"a": 5.1, "b": 5.162, "c": 7.749, "alpha": 107.7, "beta": 101.99, "gamma": 101.72}, "sites": [["Li", "1a", 0, 0, 0], ["Li", "1f", 0.5, 0, 0.5], ["Li", "2i", 0.0739, 0.196, 0.6813], ["Li", "2i", 0.2043, 0.3861, 0.3961], ["Li", "2i", 0.271, 0.6058, 0.1127], ["Te", "2i", 0.3911, 0.7893, 0.788], ["O", "2i", 0.0755, 0.6101, 0.847], ["O", "2i", 0.1636, 0.817, 0.5725], ["O", "2i", 0.2812, 0.0097, 0.2494], ["O", "2i", 0.3677, 0.1688, 0.9561], ["O", "2i", 0.449, 0.4384, 0.6694]], "relaxed_in": "r²SCAN", "starting_structure": "a measured one from the Crystallography Open Database"}, "ground_state": {"method": "r²SCAN", "program": "dft", "energy_above_hull_meV_per_atom": 0, "band_gap_eV": 3.75, "band_gap_with_spin_orbit_eV": 3.76, "magnetic_order": "none"}, "notes_on_the_results": {"on_the_method": {"known_error": "In our tests on crystals other than halides to which it gave 4 to 6 eV, HSE06 missed 14 measured band gaps by 0.4 eV on average, nearly always too narrow, and 28 edges of absorption by as much, either way."}}, "run_times": {"this_property": ["HSE06 single point with band energies, 2 runs (20 atoms): 13 s (24 k-points, bands at 1 k-point) and 20 s (40 k-points, bands at 5 k-points) on 16 vCPUs (AMD EPYC).", "HSE06+SOC single point with band energies (20 atoms, 24 k-points, bands at 1 k-point): 95 s on 16 vCPUs (AMD EPYC).", "Together these used 34 vCPU-minutes."]}}